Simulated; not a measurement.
{"formula": "TiSe3", "space_group": "P2_1/m", "property": "surface energy and band edges", "of": {"face": "(1 0 0)", "termination": "Se, with Ti at 1.38 Å beneath it as cut"}, "method": {"name": "r²SCAN+rVV10 on a slab, with HSE06 for the band edges that are marked so", "program": "dft", "known_error": "In our tests on ten faces, ionisation energies were on average 0.4 eV off in HSE06 and 0.8 in r²SCAN, and up to 1.1 and 1.7 too low (MgO), and seven faces' affinities 0.3 and 0.4 eV off on average, and up to 0.9 and 1.2; the surface energy is untested."}, "notes": ["Layers, chains or molecules can stay where the learned potential left them, with forces under the limit, so the outer atoms' moves are unsure.", "The cut isn't flat, but goes round some atoms.", "The cut breaks 6.1 Ti–Se (2.85 Å) bonds per nm², for the two new faces together.", "The slab is bare and stoichiometric. A learned potential (PET-OMat) chose its cut and starting positions, from which r²SCAN+rVV10 relaxed it, with its middle held. A reconstruction may have been missed."], "caution": "The crystal's structure or ground state is in some doubt; see the notes after the results.", "structure": {"cell": {"a": 5.328, "b": 3.551, "c": 9.28, "beta": 97.81}, "sites": [["Ti", "2e", 0.2144, 0.25, 0.3443], ["Se", "2e", 0.0465, 0.25, 0.8203], ["Se", "2e", 0.6132, 0.25, 0.8277], ["Se", "2e", 0.7371, 0.25, 0.4504]], "relaxed_in": "r²SCAN+rVV10", "starting_structure": "a calculated one from the Alexandria database", "slab": {"atoms": 32, "thickness_A": 21.1, "surface_cell": {"a": 3.55, "b": 9.28, "gamma": 90.0}}}, "values": {"surface_energy_J_per_m2": 0.31, "ionisation_energy_eV": 4.76, "electron_affinity_eV": 4.58, "ionisation_energy_hse06_eV": 4.88, "electron_affinity_hse06_eV": 4.36, "gap_at_face_eV": 0.18, "tensile_surface_stress_averaged_over_directions_N_per_m": 0.1, "outer_atoms_move_out_from_slab_middle_A": {"Se": 0.01}}, "ground_state": {"method": "r²SCAN+rVV10", "program": "dft", "energy_above_hull_meV_per_atom": 11, "magnetic_order": "none"}, "notes_on_the_results": {"notes": ["Another cut of this face gives 0.29 J/m².", "The remaining notes are on the crystal's structure and ground state.", "In r²SCAN+rVV10, a gap as narrow as this crystal's is often half the real one, or less."]}, "run_times": {"this_property": ["The learned potential PET-OMat, first guess at the structure, which DFT may not use (8 atoms): 9 s on 4 vCPUs (AMD EPYC).", "The learned potential PET-OMat, screening and relaxations of candidate slabs, 3 runs (at most 128 atoms): from 36 s (1 face) to 2.6 min (14 faces) on 16 vCPUs (Intel Xeon), summing to 3.9 min.", "r²SCAN+rVV10 relaxation in a fixed cell, 8 runs (cell with vacuum): from 13 s (24 atoms, 35 k-points, 2 steps) to 33 s (32 atoms, 21 k-points, 5 steps) on 16 vCPUs (AMD EPYC), summing to 3.4 min.", "r²SCAN+rVV10 single point, 8 runs (cell with vacuum): from 13 s (16 atoms, 48 k-points) to 27 s (32 atoms, 32 k-points) on 16 vCPUs (AMD EPYC), summing to 2.7 min.", "r²SCAN+rVV10 single point, 7 runs: from 14 s (8 atoms, 168 k-points) to 24 s (24 atoms, 10 k-points, cell with vacuum) on 4 vCPUs (AMD EPYC), summing to 2.2 min.", "r²SCAN+rVV10 single point with band energies, 4 runs (cell with vacuum): from 37 s (24 atoms, 48 k-points, bands at 37 k-points) to 44 s (32 atoms, 32 k-points, bands at 23 k-points) on 16 vCPUs (AMD EPYC), summing to 2.7 min.", "r²SCAN+rVV10 single point with band energies, 2 runs (8 atoms, bands at 1 k-point): 9 s (80 k-points) and 11 s (120 k-points) on 4 vCPUs (AMD EPYC).", "HSE06 single point with band energies, 2 runs (8 atoms, 80 k-points): 20 s (bands at 5 k-points) and 31 s (bands at 3 k-points) on 16 vCPUs (AMD EPYC).", "HSE06 single point, 5 runs: from 40 s (8 atoms, 80 k-points) to 15 min (24 atoms, 10 k-points, cell with vacuum) on 16 vCPUs (AMD EPYC), summing to 37 min.", "Together these used 14 vCPU-hours.", "These runs were for 4 cuts of its faces together."]}}